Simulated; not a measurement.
{"formula": "Sc8CoGa3", "space_group": "P6_3mc", "property": "relaxed structure and formation energy", "method": {"name": "r²SCAN", "program": "dft", "known_error": "On alloys and other crystals with few anions or none in our tests, it missed measured formation enthalpies by 0.05 eV per atom and volumes by 1.5% on average. Its competing phases and elements may have used any of our builds. Put on one zero, their energies agreed within 0.13 meV per atom in nine of ten, but about one magnetic run in fifty ended in another state."}, "notes": ["A learned potential took the relaxation's first steps, and DFT finished it. No distortion of lower symmetry was looked for, except any that an order of spins or orbitals brings, so the crystal may be unstable against one.", "The hull is built from a list of measured and predicted phases of these elements, in the same method. Most of those were relaxed by a learned potential and then loosely by DFT, which in a few left the potential's cell as it was.", "In our tests the cohesive energies of 22 transition metals missed by 0.4 eV per atom on average, and a compound carries its elements' errors in proportion.", "A label such as Sc1 counts that element's sites, in the structure's order.", "The formation energy is relative to hcp Sc (ferromagnetic in r²SCAN, unlike the real metal; the moments lower that metal by about 40 meV per Sc atom), ferromagnetic fcc Co (lower in r²SCAN than its usual form) and α-Ga.", "Our list of phases has no other structure of this formula, so none was compared.", "r²SCAN puts the magnetic metals Cr, Fe and Co too low in energy beside many of their compounds, so one that has been made can seem unstable, most of all where that element is among its competing phases. In our tests, the formation energies of CoSb, Co₂P, Zr₂Co, HfCo₂, FeGe, FeSi and Cr₃Si lay about 0.1 to 0.2 eV per atom above measured ones, but those of Pt's alloys with Cr or Fe (CrPt₃, FePt, FePt₃ and Fe₃Pt) lay about as far below."], "caution": "Some of these results are doubtful; see the notes after them.", "values": {"formation_energy_eV_per_atom": -0.498, "energy_above_hull_meV_per_atom": 0, "cohesive_energy_eV_per_atom": 4.29, "band_gap_eV": 0.0, "states_at_fermi_level_per_eV_per_atom": 0.13, "unenhanced_sommerfeld_coefficient_mJ_per_K2_per_mol_of_atoms": 0.31, "density_g_per_cm3": 4.34, "volume_Å3_per_atom": 20.01, "magnetic_order": "none", "dimensions_of_bonding": 3, "is_polar": true, "nearest_neighbours_Å": {"Sc–Co": 2.49, "Sc–Ga": 2.75}, "neighbours": {"Sc1": "6 Ga (3 at 3.05 and 3 at 3.13 Å) and 8 Sc (3 at 3.16, 2 at 3.18 and 3 at 3.32 Å)", "Sc2": "1 Co at 2.49 Å, 3 Ga at 2.87 Å and 9 Sc (3 at 3.23 and 6 at 3.32 Å)", "Sc3": "1 Co at 2.60 Å, 4 Ga (2 at 2.75, 1 at 2.94 and 1 at 3.42 Å) and 7 Sc at 3.03 to 3.32 Å", "Sc4": "1 Co at 2.62 Å, 4 Ga (2 at 2.95 and 2 at 3.42 Å) and 8 Sc at 3.03 to 3.35 Å", "Co": "7 Sc (1 at 2.49, 3 at 2.60 and 3 at 2.62 Å)", "Ga": "11 Sc at 2.75 to 3.42 Å"}, "lowest_mixture_of_other_formulas": [{"formula": "Sc2Ga", "space_group": "P6_3/mmc", "share_of_atoms": 0.75, "formation_energy_eV_per_atom": -0.543, "structure_is_by_analogy": true}, {"formula": "ScCo", "space_group": "Pm-3m", "share_of_atoms": 0.167, "formation_energy_eV_per_atom": -0.295, "structure_is_from": "the Materials Project"}, {"formula": "Sc", "share_of_atoms": 0.083}], "energy_above_that_mixture_meV_per_atom": -41}, "structure": {"cell": {"a": 9.343, "c": 6.354}, "sites": [["Sc", "2a", 0, 0, 0], ["Sc", "2b", "1/3", "2/3", 0.1066], ["Sc", "6c", 0.1742, 0.8258, 0.7757], ["Sc", "6c", 0.4674, 0.5326, 0.4841], ["Co", "2b", "1/3", "2/3", 0.7155], ["Ga", "6c", 0.1638, 0.8362, 0.2382]], "relaxed_in": "r²SCAN", "before_relaxation": {"source": "a guess, made by putting other elements into another crystal's structure, and relaxing or resizing it with learned potentials", "space_group": "P6_3mc", "cell": {"a": 9.382, "c": 6.325}, "sites": [["Sc", "2a", 0, 0, 0], ["Sc", "2b", "1/3", "2/3", 0.1039], ["Sc", "6c", 0.1732, 0.8268, 0.775], ["Sc", "6c", 0.4675, 0.5325, 0.4834], ["Co", "2b", "1/3", "2/3", 0.7143], ["Ga", "6c", 0.165, 0.835, 0.2379]]}}, "notes_on_the_results": {"notes": ["The states at the Fermi level are averaged over about 0.1 eV. Its bands overlap so little that this average may be what gives it most of them, so they and the Sommerfeld coefficient are only rough.", "The relaxed crystal is itself among the listed phases, one built by analogy with a form of Tm₈CoGa₃.", "No lower state came from starting with parallel or opposed spins.", "It has no gap, as the valence and conduction bands overlap, by at least 0.17 eV.", "Its bands, in r²SCAN, touch or overlap only slightly, and that functional can close a real gap."]}, "run_times": {"relaxation_and_ground_state": ["The learned potential PET-OMat, first guess at the structure, which DFT may not use (24 atoms): 9 s on 4 vCPUs (AMD EPYC).", "r²SCAN single point, 2 runs (24 atoms): 45 s (150 k-points, light settings) and 1.9 min (36 k-points, spin-polarised) on 4 vCPUs (AMD EPYC).", "r²SCAN single point, 8 runs: from 19 s (24 atoms, 6×6×6 k-mesh, light settings) to 5.0 min (48 atoms, 108 k-points, spin-polarised, light settings) on 16 vCPUs, summing to 12 min.", "r²SCAN relaxation (24 atoms, 96 k-points, 5 steps): 27 s on 16 vCPUs (AMD EPYC).", "r²SCAN single point with band energies, 3 runs (24 atoms, 150 k-points): from 22 s (bands at 12 k-points) to 95 s (bands at 166 k-points) on 16 vCPUs (AMD EPYC), summing to 2.6 min.", "Together these used 4.2 vCPU-hours."]}}